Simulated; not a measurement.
{"step": "CH3C(C)CH2* → CH3C(C)CH* + H*", "face": "Al₃Ti(110)", "about": "Part of a network of reactions for the thermal atomic layer deposition of Al3Ti on itself. The slab was cut from the crystal at rev-vdW-DF2's lattice (a = 3.833, c = 8.610 Å), and is 8.1 Å thick, with its lowest 57% of atoms held and Al outermost. In rev-vdW-DF2 it had the lowest surface energy of 23 endings of 9 low-index faces that aren't polar, each in its smallest cell, at chemical potentials midway between those of the film's equilibria with its two neighbouring solids. In rev-vdW-DF2's tests of this slab with Cl, CO and an adatom, a finer k-mesh than the energies' moved an energy of adsorption by up to 0.03 eV (1.9%), a wider cell (where the site was the same) by 0.007 eV (0.5%), and more held layers by 0.07 eV (4.5%), where the percentages are of those energies' mean size.", "method": "Plane-wave PAW DFT in our DFT code. rev-vdW-DF2 made the structures and vibrations, from starts that learned potentials proposed, and r²SCAN+rVV10, optB88-vdW and RPBE are single points on those structures. optB88-vdW is close kin to rev-vdW-DF2, so their agreement shows little, and RPBE has no dispersion, so it binds large fragments too weakly. A star marks what is adsorbed. Each fragment is alone in its cell on a clean face, where a film that grows is crowded and rough. Energies are electronic, with no zero-point energy unless they say so. The slab is Al66Ti18, with its lowest 48 atoms held, in a cell of 1.40 nm² by 25 Å, with a dipole correction. Its k-mesh is 2×2 shifted for structures and 3×3 shifted for energies, which are extrapolated from a Gaussian smearing of 0.2 eV. Each energy had a search for lower electronic states. rev-vdW-DF2's also tested for a magnet, and the other methods have spin only where it found one. Wavenumbers are with the slab held still, so by the reduced mass the stretch of a bond to one of its atoms is too low, by up to about half where that atom is much the lighter. Reactants and products are each at their lowest found, and apart, from runs that aren't among those timed here. Atoms count as bonded within 1.22 times the sum of their covalent radii plus 0.1 Å, and hollows of different stacking aren't told apart.", "search": "The learned potential PET-MAD began 18 scans and 40 guesses with the bonds half made, and refined the lowest, which it also tried at 24 other places. Another learned potential climbed from 32 copies of the lowest tops. DFT tried 3 of the lowest paths, and a lower one may exist. Moves between sites and conformers are taken to be faster than the step. One calculator jumped between all these structures, which is the likely cause of any warning on its trajectory's energy.", "known_errors": ["Against 15 barriers of small molecules on Ru, Rh, Ir and NiAl, derived from measurements (three are those of functionals that match molecular beams, one of them RPBE), the mean absolute error was 0.41 eV (46% of the mean size) in rev-vdW-DF2, 0.50 (55%) in r²SCAN+rVV10, 0.35 (39%) in optB88-vdW and 0.16 (18%) in RPBE. On average rev-vdW-DF2 put the 7 from the gas 0.56 eV (77%) too low, the 5 splittings on the surface 0.29 eV (31%) too low and the 3 recombinations 0.28 eV (22%) too high. In rev-vdW-DF2, 29 differences between them of over 0.2 eV (0.87 on average) were 58% off, and 86% had the right sign. So rev-vdW-DF2 missed our pass mark (0.2 eV and 25%, with differences under 50% off and 85% right in sign). RPBE met it. Trends between faces are barely tested. No measured case had a halogen, a precursor or a large ligand, or was on Mo or a silicide.", "A random 162 steps were searched again on PET-MAD alone, about three times as hard and from another seed. In rev-vdW-DF2 its top was over 0.1 eV lower (about 14% of a typical barrier) in 24, and that much higher in 11. Only 10 of the lower ones were converged saddles that lead to the products, and those were at most 0.5 eV lower.", "As a test of the program alone, VASP made r²SCAN+rVV10 single points on the same structures for 1099 steps of smaller fragments without spin. Its barriers differed from our DFT code's by a mean 0.004 eV (0.6% of their mean size), and by at most 0.03."], "outcome": "The top is a saddle that was converged on DFT's forces, with a negative curvature along its mode. DFT relaxations from its two sides gave the structures before and after it. Those could stop at 0.05 eV/Å, so either may be a shelf and no true minimum.", "top_above_the_reactants_eV": {"rev-vdW-DF2": 1.25, "r²SCAN+rVV10": 1.31, "optB88-vdW": 1.33, "RPBE": 1.33, "range": "0.08 eV, 6% of their mean size (0.08 eV without RPBE)"}, "reaction_energy_eV": {"rev-vdW-DF2": 0.11, "r²SCAN+rVV10": 0.07, "optB88-vdW": 0.09, "RPBE": 0.13, "range": "0.06 eV, of values near zero (0.04 eV without RPBE)", "signs": "agree"}, "rates": {"about": "By transition-state theory, at kT/h over the highest in free energy of the top and the two sides, with no tunnelling, diffusion or count of equivalent paths. Where two fragments meet, a constant is per site, and is to be multiplied by both coverages. The adsorbate's atoms vibrate harmonically on a rigid slab, with imaginary modes and those under 50 cm⁻¹ raised to that, which understates the entropy of what is loosely bound.", "°C": [200, 300, 400], "forward": {"rev-vdW-DF2_zero_point_change_to_the_top_eV": -0.23, "rev-vdW-DF2_prefactor_over_the_top_at_300_°C_per_s": "3.3e+13", "log10_rate_constant_per_s": {"rev-vdW-DF2": [2.5, 4.5, 6.0], "r²SCAN+rVV10": [1.9, 4.0, 5.5], "optB88-vdW": [1.6, 3.8, 5.3], "RPBE": [1.7, 3.8, 5.4], "range": [0.9, 0.7, 0.7], "range_without_RPBE": [0.9, 0.7, 0.7]}}, "backward": {"rev-vdW-DF2_zero_point_change_to_the_top_eV": -0.09, "rev-vdW-DF2_prefactor_over_the_top_at_300_°C_per_s": "1.3e+13", "log10_rate_constant_per_s": {"rev-vdW-DF2": [1.8, 3.9, 5.3], "r²SCAN+rVV10": [0.8, 3.0, 4.6], "optB88-vdW": [0.8, 3.0, 4.6], "RPBE": [1.2, 3.4, 4.9], "range": [1.0, 0.9, 0.7], "range_without_RPBE": [1.0, 0.9, 0.7]}}}, "in_rev-vdW-DF2": {"apart": {"CH3C(C)CH2*": "C to 2 Al and 1 Ti; C to 1 Al", "CH3C(C)CH*": "C to 2 Al and 1 Ti; C to 2 Al", "H*": "H to 2 Al and 1 Ti"}, "along_the_path": {"before": {"eV_against_the_top_on_the_structures_mesh": -0.89, "parting_C3–H5_Å": 1.11, "bonded": "C to 3 Al and 1 Ti; C to 1 Al (×2)"}, "top": {"eV_against_the_top_on_the_structures_mesh": 0.0, "parting_C3–H5_Å": 1.61, "bonded": "C to 3 Al and 1 Ti; C to 1 Al (×2)"}, "after": {"eV_against_the_top_on_the_structures_mesh": -1.12, "parting_C3–H5_Å": 2.94, "bonded": "C to 3 Al and 1 Ti; C to 1 Al; C to 2 Al; H to 2 Al and 1 Ti"}}, "at_the_top": {"bonds_to_the_slab_Å": {"C1–Al(s)": [2.06, 2.15, 2.21], "C1–Ti(s)": [2.07], "C2–Al(s)": [2.52], "C3–Al(s)": [2.0]}, "own_bonds_Å": {"C1–C2": 1.45, "C2–C3": 1.41, "C3–H4": 1.1, "C2–C6": 1.51, "C6–H7": 1.1, "C6–H8": 1.11, "C6–H9": 1.1}, "bader_charge_e": -2.89, "bader_charges_e": {"C1": -1.81, "C2": -0.11, "C3": -0.69, "H4": 0.01, "H5": -0.3, "C6": 0.01, "H7": 0.01, "H8": -0.01, "H9": 0.01}, "work_function_eV": {"clean": 4.3, "with_it": 4.07}, "d_band_centre_of_the_bonded_atoms_when_clean_eV": 1.23, "largest_move_of_a_slab_atom_Å": 0.31, "wavenumbers_cm-1": "1136i 84 114 124 194 266 314 353 444 542 551 613 790 856 897 984 990 1076 1247 1301 1340 1423 1425 2884 2959 2970 3020", "structure_Å": "C1 0.00 0.00 0.24; C2 0.64 0.27 1.51; C3 1.91 0.89 1.55; H4 2.40 0.92 2.54; H5 2.72 -0.09 0.57; C6 0.02 -0.31 2.76; H7 0.39 0.19 3.67; H8 0.26 -1.39 2.85; H9 -1.08 -0.22 2.73; Ti(s) -1.49 -0.08 -1.20; Al(s) 1.26 -0.08 -1.39; Al(s) -0.25 2.12 0.04; Al(s) -0.20 -2.19 0.02; Al(s) 2.56 2.12 0.11"}}, "run_times": ["a search for a fragment's poses with the learned potential PET-MAD (93 atoms): 870 s on 16 vCPUs (Intel Xeon).", "a search for a step's saddles with the learned potential PET-MAD (93 atoms): 563 s on 16 vCPUs (AMD EPYC).", "rev-vdW-DF2 search for a saddle and its ends in our DFT code, with the learned potential PET-MAD choosing the steps (93 atoms): 705 s on 16 vCPUs (AMD EPYC).", "rev-vdW-DF2 relaxation of a slab in our DFT code (84 atoms): 22 s on 16 vCPUs (AMD EPYC).", "rev-vdW-DF2 single point on a slab in our DFT code, with a search for lower electronic states, 3 runs (84 to 93 atoms): 16 to 228 s each on 16 vCPUs (AMD EPYC).", "r²SCAN+rVV10 single point on a slab in our DFT code, with a search for lower electronic states, 2 runs (84 to 93 atoms): 87 to 116 s each on 16 vCPUs (AMD EPYC).", "optB88-vdW single point on a slab in our DFT code, with a search for lower electronic states, 2 runs (84 to 93 atoms): 23 to 124 s each on 16 vCPUs (AMD EPYC, Intel Xeon).", "RPBE single point on a slab in our DFT code, with a search for lower electronic states, 2 runs (84 to 93 atoms): 21 to 34 s each on 16 vCPUs (AMD EPYC).", "searches for saddles and their ends with a learned potential, and not DFT (93 atoms): 20 s on one shared H100.", "rev-vdW-DF2 force constants of an adsorbate by finite differences in our DFT code, 2 runs (93 atoms): 397 to 1,037 s each on 16 vCPUs (Intel Xeon)."]}